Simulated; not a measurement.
{"formula": "PdPt3S4", "space_group": "P4_2/m", "property": "refractive index and optical absorption", "method": {"name": "r²SCAN by independent particles, moved to HSE06's gap, without excitons, local fields, phonons or spin–orbit coupling", "program": "dft", "known_error": "In our tests on 54 crystals with direct gaps over 1.2 eV, it missed the refractive index measured below the gap by 3% on average, while Abbe numbers were about a quarter too high, and absorption near the edge was often only half the measured."}, "notes": ["The onsets share the error of HSE06's gap. In our tests on nine compounds of Pd, Pt or Ir without moments, none an oxide, fluoride or chloride, HSE06 missed the measured gap by 0.3 eV on average, either way.", "The remaining notes are on the crystal's structure and ground state.", "With spin–orbit coupling a gap in r²SCAN is usually too narrow, so it needn't be nearer the real one than the gap without."], "caution": "Some of these results are doubtful; see the notes after them.", "structure": {"cell": {"a": 6.442, "c": 6.615}, "sites": [["Pd", "2c", 0, 0.5, 0], ["Pt", "2e", 0, 0, 0.25], ["Pt", "4j", 0.4724, 0.2565, 0], ["S", "8k", 0.1958, 0.3055, 0.2279]], "relaxed_in": "r²SCAN", "starting_structure": "a calculated one, made by putting other elements into a structure from the Materials Project or the Crystallography Open Database and relaxing it with the learned potential PET-OMat"}, "values": {"refractive_index_at_long_wavelengths": 3.68, "electronic_permittivity": 13.6, "refractive_index_at_589_nm": 4.62, "refractive_index_at_589_nm_by_polarisation": {"across c": 4.41, "along c": 5.04}, "birefringence_at_long_wavelengths": 0.098, "birefringence_at_589_nm": 0.634, "abbe_number": null, "onset_of_direct_absorption_at_1_per_μm_eV": 1.39, "onset_above_band_gap_eV": 0.13, "onset_of_direct_absorption_at_10_per_μm_eV": 2.01, "direct_absorption_at_589_nm_per_μm": 18, "efficiency_of_an_ideal_solar_cell_0.5_μm_thick_by_direct_absorption_percent": 26.7}, "ground_state": {"method": "r²SCAN", "program": "dft", "energy_above_hull_meV_per_atom": 23, "magnetic_order": "none"}, "notes_on_the_results": {"notes": ["Every transition is moved up by 0.81 eV, which makes the least direct gap 1.32 eV, as in HSE06. The band gap in HSE06 is 1.26 eV, and without phonons nothing is absorbed between the two.", "The transition across r²SCAN's least direct gap, at Γ, is forbidden or nearly so: its Kane energy 2|p|²/m is under 0.01 eV. The first transition at that point whose mean Kane energy is 1 eV or more lies 1.36 eV higher.", "Some polarisation reaches 1 per μm at 1.36 eV, and at 1.96 eV all of them do, a spread of 0.60 eV. By axis, it is first reached at 1.36 eV across c and 1.96 eV along c.", "Up to 8 eV, the mean ε₂, smoothed, has a peak of 19 at 3.2 eV.", "Light of 589 nm lies above the direct gap, so the index there is the real part of a complex one, which we haven't tested and which can change fast with the wavelength. The mean index rises by 0.1361 from 656 to 486 nm, for an Abbe number of 26.5, which doesn't count, since the crystal absorbs at or near those wavelengths.", "Sunlight (AM1.5G) offers 37.2 mA/cm² above the band gap of 1.26 eV, of which a film 500 nm thick on a mirror, with no reflection at its front, absorbs 30.3 by direct transitions. With only the radiative loss of a perfect absorber with that gap, a film's efficiency would be 26.7%. That is as uncertain as the absorption near the edge.", "The shift exceeds the gap that it corrects, so the strength of the absorption near the edge is uncertain. If p, d or f levels of Pt form a band edge, spin–orbit coupling mixes them, which can brighten a weak or forbidden transition, though not one that parity forbids, and can shrink the spread between polarisations.", "Spin–orbit coupling, which is left out, narrows the least direct gap by 0.16 eV, and may move the onsets by as much.", "The remaining notes are on the crystal's structure and ground state.", "In r²SCAN, a gap as narrow as this crystal's is often half the real one, or less."]}, "run_times": {"this_property": ["HSE06 single point with band energies (16 atoms, 54 k-points, bands at 8 k-points): 27 s on 16 vCPUs (AMD EPYC).", "r²SCAN single point with independent-particle optics, 2 runs (16 atoms, 128 k-points): 32 s (1 k-point for the optics, 62 empty bands) and 16 min (96 empty bands) on 4 vCPUs (AMD EPYC).", "Together these used 71 vCPU-minutes."]}}